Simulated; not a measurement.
{"formula": "Mg2IrZn2", "space_group": "C2/c", "property": "orbital make-up of the electronic states", "method": {"name": "r²SCAN, with Löwdin's projections of the states", "program": "our DFT code", "known_error": "In our tests on 61 crystals, our DFT code and VASP agreed within 0.05 eV on a centre and 1 point on a share nine times in ten, but another choice of orbitals often changes a share by 10 to 60% of itself, and typically moves a centre by 0.1 eV, or by 0.3 for an early metal's d and 0.7 for a metal's p."}, "notes": ["Our DFT code projects the states on free atoms' orbitals, made orthogonal by Löwdin's method, and our own script averages over energy, so counts and shares are approximate.", "A shell's centre is the mean energy of the middle 80% of its filled states, over all its element's atoms, and its marks are the means around their 10% and 90% points. Its count includes its share of the bonds, so a formally empty shell has one too.", "In our tests against measurement (in arXiv:1505.05245 and arXiv:2007.11150), r²SCAN put the d states of Zn and Cd 1.6 to 3.2 eV too high.", "Energies are from the Fermi level, and states are counted down to −12 eV, or −17 for Zn 3d. A shell may have gaps between its marks, so its centre is a mean and needn't be a level. Weight in a distant band can pull a mark far out, and the centre too.", "Densities of states are of both spins, and are converged to about 5%, except beside narrow peaks and in dips. Those at the Fermi level are averaged over about 0.1 eV, so beside a steep edge they take in its tail.", "These states are calculated without spin–orbit coupling, which would split Ir 5d."], "caution": "Some of these results are doubtful; see the notes after them.", "structure": {"cell": {"a": 9.692, "b": 4.846, "c": 7.053, "beta": 110.46}, "sites": [["Mg", "8f", 0.1957, 0.1362, 0.1424], ["Ir", "4e", 0, 0.8159, 0.25], ["Zn", "8f", 0.081, 0.3298, 0.4404]], "relaxed_in": "r²SCAN", "starting_structure": "a calculated one from the Alexandria database"}, "values": {"filled_shells": {"Ir 5d": {"electrons_per_atom": 8.7, "centre_eV": -2.58, "lower_mark_eV": -4.5, "upper_mark_eV": -1.3}, "Zn 3d": {"electrons_per_atom": 10.0, "centre_eV": -7.56, "lower_mark_eV": -7.9, "upper_mark_eV": -7.2}}, "states_at_the_fermi_level_per_eV_per_atom": 0.38, "mean_states_per_eV_per_atom_in_ranges_from_the_fermi_level": {"−1.5 to 0 eV": 0.35, "−0.3 to 0 eV": 0.33, "0 to 0.3 eV": 0.34, "0 to 1.5 eV": 0.29}, "shares_at_the_fermi_level_percent": {"Ir 5d": 34, "Zn 3d": 1, "the rest": 65}, "states_at_the_fermi_level_per_eV_per_atom_of_its_element": {"Ir 5d": 0.65, "Zn 3d": 0.008}}, "ground_state": {"method": "r²SCAN", "program": "our DFT code", "energy_above_hull_meV_per_atom": 102, "magnetic_order": "none"}, "notes_on_the_results": {"notes": ["Within 1.5 eV of the Fermi level the density of states, per eV and atom and averaged over about 0.1 eV, is highest (0.50) at the lower end of that range. Within 1.5 eV of the Fermi level it is lowest (0.23) at the upper end of that range.", "The rest of the states lies in shells that aren't named, such as most elements' outer s, or in no orbital, as between the atoms. At the Fermi level it is so large that the named shells are a poor description. Most metals' empty p shells aren't projected on, so their neighbours' counts and shares take in part of that weight."]}, "run_times": {"this_property": ["Our DFT code, r²SCAN single point with density of states (10 atoms, 384 k-points, 2,250-point k-mesh for the density of states): 45 s on 16 vCPUs (Intel Xeon)."]}}